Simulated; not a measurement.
{"formula": "LaYZnAl", "space_group": "F-43m", "property": "plasma frequency and Fermi velocity", "method": {"name": "r²SCAN", "program": "The DFT code and BoltzTraP2 26.3.1", "known_error": "In our tests on 28 metals, its plasma frequencies missed the measured ones by 13% in the median and were mostly too high, most of all in the magnets Fe and FeSn, at 1.7 and 2.6 times the measured."}, "notes": ["BoltzTraP2 interpolated the bands from 195 irreducible k-points. The sums over the Fermi surface are at 300 K, without spin–orbit coupling. The plasma frequency is Drude's, unscreened. All electrons are taken to have one mean free path λ, which isn't calculated. Correlations that make electrons heavier are left out."], "values": {"plasma_frequency_eV": 3.2, "rms_fermi_velocity_1e5_m_per_s": 3.81, "resistivity_times_mean_free_path_1e-16_ohm_m2": 19.9}, "structure": {"cell": {"a": 7.4}, "sites": [["La", "4a", 0, 0, 0], ["Y", "4b", 0.5, 0.5, 0.5], ["Zn", "4c", 0.25, 0.25, 0.25], ["Al", "4d", 0.75, 0.75, 0.75]], "relaxed_in": "r²SCAN", "starting_structure": "a calculated one from the Alexandria database"}, "ground_state": {"method": "r²SCAN", "program": "dft", "energy_above_hull_meV_per_atom": 47, "magnetic_order": "none"}, "notes_on_the_results": {"notes": ["On their own k-mesh, these sums have 0.68 states per eV and atom at the Fermi level."]}, "run_times": {"this_property": ["r²SCAN single point with band energies, 5 runs (4 atoms, 432 k-points): from 7 s (bands at 35 k-points) to 24 s (bands at 320 k-points) on 4 vCPUs (AMD EPYC), summing to 80 s.", "BoltzTraP2, band interpolation and Boltzmann transport, 3 runs (4 atoms, 4 bands): from 4 s (35 irreducible k-points) to 7 s (195 irreducible k-points) on 4 vCPUs (AMD EPYC), summing to 16 s.", "Together these used 6.4 vCPU-minutes."]}}